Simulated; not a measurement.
{"formula": "Y4Mg3Ru2", "space_group": "P2/m", "property": "electric field gradients and quadrupole couplings", "method": {"name": "r²SCAN", "program": "dft", "known_error": "In our tests on 74 crystals, 83 quadrupole couplings of various elements lay typically 10% from the measured ones, and within 25% four times in five, though small ones can be far off."}, "notes": ["The gradients are for atoms at rest. Vzz is the tensor's principal value of largest size. A coupling is the size of eQVzz/h, for the isotope's tabulated quadrupole moment Q (Stone, IAEA, INDC(NDS)-0833, 2021). A site's number counts its element's sites in the structure's order."], "caution": "Some of these results are doubtful; see the notes after them.", "values": {"sites": {"Y1": {"Vzz_1e21_V_per_m2": 4.4, "asymmetry": 0.89}, "Y2": {"Vzz_1e21_V_per_m2": 3.56, "asymmetry": 0.92}, "Mg1": {"Vzz_1e21_V_per_m2": -1.2, "asymmetry": 0.72, "Vzz_axis": "towards a neighbouring Ru", "isotope": "25Mg", "quadrupole_coupling_size_MHz": 5.8, "highest_NQR_line_MHz": 1.61}, "Mg2": {"Vzz_1e21_V_per_m2": -1.56, "asymmetry": 0.09, "Vzz_axis": "along c (towards a neighbouring Ru)", "isotope": "25Mg", "quadrupole_coupling_size_MHz": 7.53, "highest_NQR_line_MHz": 2.25}, "Ru": {"Vzz_1e21_V_per_m2": -6.9, "asymmetry": 0.58, "isotope": "101Ru", "quadrupole_coupling_size_MHz": 76.8, "highest_NQR_line_MHz": 21.8}}}, "structure": {"cell": {"a": 7.357, "b": 3.991, "c": 8.156, "beta": 109.68}, "sites": [["Y", "2m", 0.091, 0, 0.7331], ["Y", "2m", 0.402, 0, 0.1866], ["Mg", "1b", 0, 0.5, 0], ["Mg", "2n", 0.2875, 0.5, 0.5085], ["Ru", "2n", 0.3487, 0.5, 0.8749]], "relaxed_in": "r²SCAN", "starting_structure": "a calculated one, made by putting other elements into a structure from the Materials Project or the Crystallography Open Database and relaxing it with the learned potential PET-OMat"}, "ground_state": {"method": "r²SCAN", "program": "dft", "energy_above_hull_meV_per_atom": 58, "magnetic_order": "none"}, "notes_on_the_results": {"notes": ["At Y1, Y2 and Ru, a coarser mesh of k-points may change the gradient by up to a quarter, or by 0.04 × 10²¹ V/m² where it is small.", "Where the asymmetry is near 1, Vzz's sign and axis say little."]}, "run_times": {"this_property": ["r²SCAN single point with electric field gradients, 2 runs (9 atoms): 17 s (840 k-points) and 33 s (1,836 k-points) on 16 vCPUs (AMD EPYC)."]}}